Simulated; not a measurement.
{"series": "ZrO2 with 2 Al on cation sites and 1 anion vacancy, in a cell of 32 formula units, as a (111) film", "what_changes": "the strain", "about": "These values are gathered from the members' own records, and the series may have further members that aren't given here. A pair of members is compared in the methods that have both. The methods disagree on it if two put it in opposite orders, each by more than any stated margin, and it's otherwise too close to tell if one is within that margin. Signs are counted likewise. A percentage is null where the mean size is within the margin. Agreement between methods doesn't show that they're right.", "quantities": [{"quantity": "the monoclinic (P2₁/c) phase's energy over that of the polar phase in the film's named orientation, in meV per formula unit"}, {"quantity": "the tetragonal (P4₂/nmc) phase's energy over that of the polar phase in the film's named orientation, in meV per formula unit"}, {"quantity": "the best-oriented polar phase's energy over that of the polar phase in the film's named orientation, in meV per formula unit"}, {"quantity": "the polar phase's gap, in eV", "methods_and_checks": ["DFT, from structures that the learned potential PET-MAD proposed. Each semilocal functional has its own relaxations, and any other method is a single point on those of r²SCAN+rVV10. A film is a bulk cell, strained from its own composition's stress-free polar phase. The gap counts a defect's level. The nearest checks against measurements follow. The HSE06 gap, against a film of Hf0.5Zr0.5O2: 6% too high on 1 value (mark 10%). This met our marks."], "agreement": {"margin": 0.03, "all methods": {"on_each_pair's_order": {"agree": 4, "disagree": 0, "too_close_to_tell": 2}}, "r²SCAN against r²SCAN+rVV10": {"on_each_pair's_order": {"agree": 4, "disagree": 0, "too_close_to_tell": 2}, "mean_difference": 0.03, "mean_absolute_difference_as_percent_of_the_mean_size": 0.7}, "PBEsol against r²SCAN+rVV10": {"on_each_pair's_order": {"agree": 5, "disagree": 0, "too_close_to_tell": 1}, "mean_difference": -0.445, "mean_absolute_difference_as_percent_of_the_mean_size": 11.1}, "LDA against r²SCAN+rVV10": {"on_each_pair's_order": {"agree": 5, "disagree": 0, "too_close_to_tell": 1}, "mean_difference": -0.443, "mean_absolute_difference_as_percent_of_the_mean_size": 11.0}, "HSE06 against r²SCAN+rVV10": {"on_each_pair's_order": {"agree": 5, "disagree": 0, "too_close_to_tell": 1}, "mean_difference": 1.12, "mean_absolute_difference_as_percent_of_the_mean_size": 27.8}}}, {"quantity": "the barrier to uniform reversal across the cation planes, in meV per formula unit"}, {"quantity": "the barrier on the lowest free path found, in meV per formula unit"}, {"quantity": "the polarisation that reverses across the cation planes, in μC/cm²", "methods_and_checks": ["DFT, from structures that the learned potential PET-MAD proposed. Each semilocal functional has its own relaxations, and any other method is a single point on those of r²SCAN+rVV10. A film is a bulk cell, strained from its own composition's stress-free polar phase. The nearest checks against measurements follow, for r²SCAN+rVV10. The polarisation by the tetragonal route, against spontaneous ones inferred from Y-doped HfO2 films: 12% off on 3 values (mark 20%). This met our marks. That polarisation, against √3 times the remanent one of (111) HfO2 films with Ce, Y or Zr: 2.1 times as large on 5 values (mark 20%); the changes are 46% off; 2 of 2 go the right way. This missed our marks. A remanent value counts only the part of a film that is polar and switches."]}]}